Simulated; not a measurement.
{"formula": "Zr2IrAl3", "space_group": "P6_3/mmc", "property": "Bader charges", "method": {"name": "r²SCAN, with Bader's analysis of the density", "program": "our DFT code", "known_error": "In our tests on over 100 crystals, our DFT code's and VASP's mean charges of an element differed by 0.01 e in the median, and by about 0.3 e at most, in perchlorates, where our DFT code's match a calculation with all the electrons."}, "notes": ["A Bader charge is not an oxidation state: in a salt it's usually smaller, and in an alloy it also counts how the atoms share the space.", "Our own script averages the atoms' charges, and gives any maximum of the density on a bond between two like atoms of a non-metal or metalloid to those atoms.", "Electrons between the atoms, as in an electride, count as an atom's unless the density has a maximum there.", "The values leave out spin–orbit coupling.", "The remaining notes are on the crystal's structure and ground state.", "r²SCAN can give a metal moments that are too large, or that the real one lacks, and can choose the wrong order."], "values": {"mean_charges_e": {"Zr": 1.23, "Ir": -4.38, "Al": 0.64}, "mean_basin_volumes_Å3": {"Zr": 15.8, "Ir": 34.0, "Al": 12.2}}, "structure": {"cell": {"a": 5.298, "c": 8.409}, "sites": [["Zr", "4f", "1/3", "2/3", 0.0621], ["Ir", "2a", 0, 0, 0], ["Al", "6h", 0.833, 0.666, 0.25]], "relaxed_in": "r²SCAN", "starting_structure": "a calculated one, made by putting other elements into a structure from the Materials Project or the Crystallography Open Database and relaxing it with the learned potential PET-OMat"}, "ground_state": {"method": "r²SCAN", "program": "our DFT code", "energy_above_hull_meV_per_atom": 11, "magnetic_order": "ferromagnetic"}, "run_times": {"this_property": ["Our DFT code, r²SCAN single point with Bader charges (12 atoms, 864 k-points, spin-polarised): 36 s on 16 vCPUs (AMD EPYC)."]}}